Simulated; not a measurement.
{"property": "capture of carriers at a defect's level", "host": "wurtzite AlN", "formula": "AlN", "space_group": "P6_3mc", "defect": "an interstitial H", "symbol": "H_i", "level": "(0/-1)", "series": ["Capture at the levels of H_i in wurtzite AlN", "Capture at the (0/-1) level of H_i in wurtzite AlN, alone and with a neighbouring defect", "Capture at the (0/-1) level of interstitials in wurtzite AlN", "Capture at the (0/-1) level of interstitial H, in several hosts"], "method": "Every value is calculated by DFT, and not measured, in our plane-wave PAW DFT code. Each is under its method's name: the screened hybrid HSE06; DD-r²SCAN, which is r²SCAN with a share of 1/ε∞ = 0.236 of unscreened exact exchange; the middle-range hybrid HISS; or plain r²SCAN, whose gap is too narrow. The cell has 160 sites, on r²SCAN's lattice, with one mean-value k-point and smooth cutoffs centred on 480 eV (HSE06 and HISS) and 510 eV (DD-r²SCAN and r²SCAN). Each charge's start came from a search of many sites, shapes and spins in r²SCAN and HSE06, on an earlier build. HSE06 relaxed those starts. To find two states that a downhill path joins, one charge's structure is then given the other charge and relaxed. Each method relaxed both states at those spins, and followed each along the line through the minima, with closed shells kept unpolarised. Lower electronic states were searched for at both minima's structures, and not at the other points. The points take a looser SCF tolerance than the default, which moved a test's energy by under 0.2 meV. Where the carrier leaves its orbital on the defect, the difference of the two curves is extended as a straight line. Levels have Kumagai and Oba's correction (Phys. Rev. B 89, 195205), and count from that method's own band edges. The ions beyond the cell are added, as a second vibration that a point charge displaces, to the relaxation energies, Huang–Rhys factors, light, barriers and cross-sections. Cross-sections follow Alkauskas, Yan and Van de Walle (Phys. Rev. B 90, 075202), on each method's anharmonic curves. All take HSE06's electron–phonon coupling with the bands within 26 meV of the edge, uncorrected for the cell's charge, and a point charge's Sommerfeld factor at HSE06's harmonic mean mass. That analysis is by our own code. There is no spin–orbit coupling, dispersion term, vibrational entropy or narrowing of the gap by vibrations.", "lab_check": {"result": "This kind missed most of the marks that were set before it was compared with measurements. Only its levels passed. The figures are HSE06's, mostly for Si, Ge and GaN, and no gate oxide or silicon nitride was checked.", "levels": "Passed in HSE06 and DD-r²SCAN, and missed in the other two. 55 of 57 were found, and missed by 0.13 eV on average (10% of the gap), and by up to 0.67. DD-r²SCAN's missed by 0.13, HISS's by 0.18 and r²SCAN's by 0.28. Differences within a host missed by 0.14 eV, which is 90% of their mean size, though those over 0.2 eV had the right sign in 93% of pairs. The only three in oxides (Ga₂O₃ and ZnO) were all about 0.4 eV too shallow (34 to 71% of their depth). HSE06's gaps of GaN and AlN are 8% too narrow, and the other hybrids' 5 to 16% too wide. Oxides' gaps may be further off.", "relaxation_energies": "Missed. 20 were too large by 0.17 eV on average (53% of the measured mean), as an offset and not a factor, and the other hybrids' were larger still. In GaN about 0.07 eV of that comes from how the measured ones are defined. Changes within a host were good to 28%, and those over 0.1 eV had the right sign in 96% of pairs. Ten phonon energies were 37% too low, largely as they leave out the ions beyond the cell.", "light": "Missed. All 16 energies were too low, by 0.45 eV on average (17%; DD-r²SCAN's missed by 12% and HISS's by 11%) and by up to 1.3 in ZnO, though changes over 0.2 eV within a host all had the right sign. Ten widths in GaN were within 11% on average, but their order was unreliable.", "cross_sections": "Missed badly. 30 of 44 got a value. The 16 that release under three times their relaxation energy were off by a median factor of 10, and by up to 10⁵. The other 14 were off by a median factor of about 6,000, and by up to 10¹⁰ or more, nearly all too low, as were all 7 at attractive centres.", "barriers": "Missed. The cross-sections' own had a value for only 11, which missed by 0.02 eV on average, or as much as their size. Of the 16 classical barriers on the curves, 8 were under 0.1 eV, and the rest were 0.12 to 2.3 eV. So a high barrier or a small cross-section here doesn't show that the real capture is slow."}, "known_error": "A random sample, of 69 levels of 25 defects, was repeated in HSE06 in a cell about twice as large, at one k-point. In gaps over 2 eV the levels moved by 0.3% of the gap on average, the relaxation energies by 1.5% of their mean and the barriers by 5% of theirs. In narrower gaps those were 1.3%, 7% and 27%, the last mostly in a few cases. Cross-sections typically moved under twofold, but at worst by over 10⁵ (in Ge). By the later, fuller set of those repeats, about one in nine distances between the minima, and one in seven Huang–Rhys factors, moved by 10% or more. Searching 26 crossings in all coordinates changed their barriers by about 20% of their mean, and lowered 5 by over 0.1 eV. In a small cell, VASP's HSE06 repeated 172 sums of the two relaxation energies to 0.3% of their mean in the wider gaps, and to 0.5% in the narrower. In one more it ended in another electronic state, and was 55% higher. A barrier that rests on an extended curve is rough. Searching 61 defects again, with three times the random moves, found a lower state at 7 of their 183 stable charges (4%).", "definitions": "Q is the mass-weighted distance along the straight line from the higher charge's minimum (x = 0) to the lower's (x = 1). A charge's relaxation energy is its energy at the other's structure above its own minimum. Its phonon energy is from the cell's curvature along Q about that minimum, and its Huang–Rhys factor counts the phonons in its relaxation. A barrier on the curves is the least classical energy at which the two states meet, with the carrier at its band's edge. Tunnelling or a crossing off the line can make a real activation energy far lower, and a repulsive centre's field adds to it. Marcus's is (released − λ)²/4λ, for the mean relaxation energy λ, where the two are within twofold. A capture is inverted if it releases more than the final charge's relaxation energy. Light's energies are vertical ones, between the level and that band's edge. They're given where they lie in the gap and both charges keep the carrier on the defect, and don't show that it glows. A width is at half height, for a Gaussian. It takes one vibration along the line for all those in the cell, and so is narrower than they would give wherever soft and stiff ones both take part. A cross-section is for direct capture by many phonons alone, into one final structure, and is the coefficient over √(3kT/m), with the density-of-states mass. It leaves out capture through excited or hydrogen-like states, other vibrations, Auger capture and light, so a real one can be far larger. The carrier is taken to be in its band, though many oxides trap holes by themselves. A host's atom between the sites, with an empty site beside it, has sometimes just swung aside by about 1 Å, with its bonds whole. A small v is a vacancy.", "band_gap_eV": {"HSE06": 5.59, "DD-r²SCAN": 6.65, "HISS": 6.62, "r²SCAN": 4.91}, "level_above_valence_band_eV": {"HSE06": 2.38, "DD-r²SCAN": 2.88, "HISS": 2.79, "r²SCAN": 1.87}, "distance_between_the_minima_u½Å": {"HSE06": 1.51, "DD-r²SCAN": 1.56, "HISS": 1.57, "r²SCAN": 1.48}, "longest_move_of_an_atom_Å": {"HSE06": 0.22, "DD-r²SCAN": 0.23, "HISS": 0.24, "r²SCAN": 0.18}, "part_of_each_relaxation_energy_from_ions_beyond_the_cell_eV": 0.2, "states": [{"charge": 0, "net_spin_μB": 1, "structure_in_HSE06": "One H lies between the sites, with 3 Al at 1.97 Å and 6 N at 2.10 to 2.33 Å.", "relaxation_energy_eV": {"HSE06": 1.19, "DD-r²SCAN": 1.28, "HISS": 1.36, "r²SCAN": 1.07}, "phonon_energy_meV": {"HSE06": 61, "DD-r²SCAN": 62, "HISS": 64, "r²SCAN": 58}, "Huang_Rhys_factor": {"HSE06": 18.0, "DD-r²SCAN": 19.0, "HISS": 20.0, "r²SCAN": 17.0}}, {"charge": -1, "net_spin_μB": 0, "structure_in_HSE06": "One H lies between the sites, with 3 Al at 1.75 Å.", "relaxation_energy_eV": {"HSE06": 1.42, "DD-r²SCAN": 1.53, "HISS": 1.6, "r²SCAN": 1.32}, "phonon_energy_meV": {"HSE06": 70, "DD-r²SCAN": 71, "HISS": 72, "r²SCAN": 68}, "Huang_Rhys_factor": {"HSE06": 19.0, "DD-r²SCAN": 21.0, "HISS": 21.0, "r²SCAN": 18.0}}], "electron_capture": {"reaction": "H_i(0) + e⁻ → H_i(-1)", "centre": "neutral", "energy_released_eV": {"HSE06": 3.21, "DD-r²SCAN": 3.77, "HISS": 3.83, "r²SCAN": 3.03}, "Marcus's_barrier_eV": {"HSE06": 0.69, "DD-r²SCAN": 0.99, "HISS": 0.93, "r²SCAN": 0.71}, "emitted_light_eV": {"HSE06": 1.79, "DD-r²SCAN": 2.24, "HISS": 2.23, "r²SCAN": 1.72}, "its_width_at_0_K_eV": {"HSE06": 0.76, "DD-r²SCAN": 0.79, "HISS": 0.81, "r²SCAN": 0.73}, "absorbed_light_that_frees_the_carrier_eV": {"HSE06": 4.4, "DD-r²SCAN": 5.05, "HISS": 5.19, "r²SCAN": 4.1}, "direct_multiphonon_cross_section_at_300_K_cm²": {"HSE06": 4.6e-19, "DD-r²SCAN": 6e-21, "HISS": 1e-20, "r²SCAN": 6.2e-19}, "its_range_among_the_hybrids_in_decades": 1.9, "in_HSE06": {"coupling_eV_per_u½Å": 0.074, "coupling_taken_at": "H_i(-1)", "Sommerfeld_factor_at_300_K": 1.0, "coefficient_at_300_K_cm³_per_s": 9.8e-12, "cross_section_cm²": {"150 K": 2.6e-19, "450 K": 1.4e-18}, "its_activation_energy_near_300_K_eV": 0.05}}, "hole_capture": {"reaction": "H_i(-1) + h⁺ → H_i(0)", "centre": "attractive", "energy_released_eV": {"HSE06": 2.38, "DD-r²SCAN": 2.88, "HISS": 2.79, "r²SCAN": 1.87}, "Marcus's_barrier_eV": {"HSE06": 0.22, "DD-r²SCAN": 0.38, "HISS": 0.29, "r²SCAN": 0.1}, "emitted_light_eV": {"HSE06": 1.19, "DD-r²SCAN": 1.6, "HISS": 1.43, "r²SCAN": 0.8}, "its_width_at_0_K_eV": {"HSE06": 0.63, "DD-r²SCAN": 0.66, "HISS": 0.68, "r²SCAN": 0.59}, "absorbed_light_that_frees_the_carrier_eV": {"HSE06": 3.81, "DD-r²SCAN": 4.41, "HISS": 4.39, "r²SCAN": 3.19}, "doubts_on_the_cross_section": "An attractive centre often captures much faster through its hydrogen-like states.", "direct_multiphonon_cross_section_at_300_K_cm²": {"HSE06": 3.4e-19, "DD-r²SCAN": 4.2e-21, "HISS": 5.7e-20, "r²SCAN": 8.5e-18}, "its_range_among_the_hybrids_in_decades": 1.9, "in_HSE06": {"coupling_eV_per_u½Å": 0.0019, "coupling_taken_at": "H_i(0)", "Sommerfeld_factor_at_300_K": 16.0, "coefficient_at_300_K_cm³_per_s": 3.1e-12, "cross_section_cm²": {"150 K": 4.8e-19, "450 K": 4.2e-19}, "its_activation_energy_near_300_K_eV": 0.0}}, "agreement_between_methods": {"the_level_lies": {"in the gap's lower half": "HSE06, DD-r²SCAN, HISS and r²SCAN"}, "the_lower_barrier_on_the_curves_is": {"the hole's": "HSE06, HISS and r²SCAN", "neither, within 0.05 eV or both too high": "DD-r²SCAN"}, "the_electron's_capture_is": {"inverted": "HSE06, DD-r²SCAN, HISS and r²SCAN"}, "the_hole's_capture_is": {"inverted": "HSE06, DD-r²SCAN, HISS and r²SCAN"}, "range_of_λ_among_the_hybrids_as_percent_of_its_mean": 12}, "atoms_in_HSE06": {"orbital_that_takes_the_carrier": "By Löwdin's projections at x = 0.5 and one k-point, which can make like atoms differ, it has 42% on H1 (mostly s), 7% on N4 (mostly p), 7% on N6 (mostly p), 7% on N5 (mostly p), 5% on N1 (mostly p) and 5% on N3 (mostly p), and 1% on the half of the atoms that is furthest from the defect.", "bonds_and_near_distances_that_change_most_Å_from_0_to_-1": ["Al1–H1 1.969 → 1.751", "Al2–H1 1.969 → 1.753", "Al3–H1 1.969 → 1.753", "N9–Al3 1.895 → 1.984", "Al2–N8 1.895 → 1.983", "Al1–N7 1.895 → 1.981"], "columns": "atom | place at x = 0, in Å from the defect's middle | move to x = 1, in Å | moments at x = 0 and 1, in μB | Bader charges likewise", "nearest_atoms": ["H1 | 0.00 0.00 0.00 | 0.00 0.00 -0.22 | 0.32 0.00 | -0.22 -0.86", "Al1 | 0.00 1.78 -0.84 | 0.00 -0.13 0.04 | 0.05 0.00 | 2.48 2.49", "Al2 | -1.54 -0.89 -0.85 | 0.11 0.06 0.04 | 0.05 0.00 | 2.48 2.49", "Al3 | 1.54 -0.89 -0.85 | -0.11 0.06 0.04 | 0.05 0.00 | 2.48 2.49", "N1 | -1.56 -0.90 1.08 | -0.02 -0.01 0.04 | 0.07 0.00 | -2.44 -2.47", "N2 | 1.57 -0.90 1.08 | 0.02 -0.01 0.04 | 0.07 0.00 | -2.44 -2.47", "N3 | 0.00 1.81 1.08 | 0.00 0.02 0.04 | 0.07 0.00 | -2.44 -2.47", "N4 | 1.57 0.91 -1.45 | 0.05 0.03 -0.05 | 0.05 0.00 | -2.46 -2.47", "N5 | -1.58 0.91 -1.45 | -0.05 0.03 -0.05 | 0.05 0.00 | -2.46 -2.47", "N6 | 0.00 -1.82 -1.45 | 0.00 -0.06 -0.05 | 0.05 0.00 | -2.46 -2.47", "Al4 | 0.00 -1.80 1.66 | 0.00 0.01 0.00 | 0.01 0.00 | 2.48 2.48", "Al5 | 1.56 0.90 1.66 | -0.01 -0.01 0.00 | 0.01 0.00 | 2.48 2.48", "Al6 | -1.56 0.90 1.66 | 0.01 -0.01 0.00 | 0.01 0.00 | 2.48 2.48", "N7 | 0.00 3.58 -1.43 | 0.00 -0.04 0.02 | 0.00 0.00 | -2.48 -2.48", "N8 | -3.10 -1.79 -1.43 | 0.03 0.02 0.02 | 0.00 0.00 | -2.48 -2.48", "N9 | 3.10 -1.79 -1.43 | -0.03 0.02 0.02 | 0.00 0.00 | -2.48 -2.48"]}, "curves_in_HSE06": {"columns": "x | Q in u½Å | the cell's energy in eV above its own minimum, of H_i(0) | of H_i(-1). Brackets mark a point that the curve leaves out, as one charge's electrons are changing their state there or before it, and a dash one that wasn't obtained.", "points": ["-1.61 | -2.43 | 2.595 | (6.707)", "-1.17 | -1.78 | 1.397 | 5.011", "-0.77 | -1.16 | 0.600 | 3.505", "-0.37 | -0.56 | 0.141 | 2.214", "0.00 | 0.00 | 0.000 | 1.225", "0.25 | 0.38 | 0.063 | 0.706", "0.50 | 0.76 | 0.251 | 0.321", "0.75 | 1.14 | 0.562 | 0.082", "1.00 | 1.51 | 0.993 | 0.000", "1.33 | 2.01 | 1.733 | 0.148", "1.66 | 2.51 | 2.664 | 0.609", "1.99 | 3.01 | (3.665) | 1.408", "2.33 | 3.53 | – | 2.606"]}, "host_crystal": {"primitive_cell_Å": ["3.1071 0.0000 0.0000", "-1.5536 2.6908 0.0000", "0.0000 0.0000 4.9789"], "supercell_matrix": [[-4, 0, 0], [1, -2, 2], [2, 5, 0]], "nearest_image_Å": 12.4, "means_over_directions_in_r²SCAN": {"optical_permittivity": 4.24, "static_permittivity": 8.23, "mean_longitudinal_optical_phonon_meV": 113}, "masses_of_one_band_and_valley_in_HSE06": {"electron": {"density_of_states": 0.3, "harmonic_mean": 0.3}, "hole": {"density_of_states": 1.6, "harmonic_mean": 0.64}}}, "notes_on_the_results": {"notes_with_values_in_HSE06_unless_they_name_another_method": ["H_i(0) is never the lowest charge (a negative U), by at least 0.84 eV: +1 and -1 are equal at 3.23 eV from the valence band's edge."]}, "run_times": ["HSE06 relaxation and search for lower electronic states in our DFT code, 3 runs (161 atoms): 15 to 16 s each on one H200.", "HSE06 in our DFT code: both charges' relaxations, the points of both curves, and the searches for lower electronic states (161 atoms): 111 s on one H200.", "HSE06 relaxation of the perfect supercell, and band edges in the primitive cell, in our DFT code (160 atoms): 16 s on one H200.", "HSE06 electron–phonon couplings with the band edges in our DFT code (161 atoms): 83 s on one H200.", "DD-r²SCAN in our DFT code: both charges' relaxations, the points of both curves, and the searches for lower electronic states (161 atoms): 131 s on one H200.", "DD-r²SCAN relaxation of the perfect supercell, and band edges in the primitive cell, in our DFT code (160 atoms): 17 s on one H200.", "HISS in our DFT code: both charges' relaxations, the points of both curves, and the searches for lower electronic states (161 atoms): 151 s on one H200.", "HISS relaxation of the perfect supercell, and band edges in the primitive cell, in our DFT code (160 atoms): 34 s on one H200.", "r²SCAN in our DFT code: both charges' relaxations, the points of both curves, and the searches for lower electronic states (161 atoms): 321 s on 32 vCPUs (AMD EPYC).", "r²SCAN relaxation of the perfect supercell, and band edges in the primitive cell, in our DFT code (160 atoms): 12 s on one H200."]}